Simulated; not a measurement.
{"film": "amorphous MgAl₂O₄", "guest": "Pb", "charge": "+2", "method": "Plane-wave PAW DFT in our DFT code, at Γ, in fixed periodic cells with one added atom of the guest. Many starts were proposed by a learned potential, and r²SCAN found every structure here, with a cutoff of 330 eV, coarse grids and a held total spin. Energies are single points at those structures, with a free spin and the program's search for lower electronic states, in r²SCAN, r²SCAN+rVV10 and PBEsol at 570 eV, and in HSE06 and DD-PBE0 at 510 eV. (The cutoffs are smooth, and the program's warnings quote their upper ends, 10% higher.) Another method may prefer another site, spin or path than r²SCAN's. DD-PBE0 is PBE0 with 1/ε∞ of exact exchange, here 0.36. A full shell with a wide gap was tested for a magnetic state only in r²SCAN. There is no spin–orbit coupling, and no thermal or zero-point term. A cell's highest filled and lowest empty Kohn–Sham levels are given where they lie at the guest, shifted for its images, which can put them outside the gap.", "cells": "The film is modelled by 6 periodic cells, with no surface, which were chosen from 8 for a low energy and a wide gap. First the learned potential PET-MAD-S 1.6 quenched them from the melt at a median rate of about 60 K/ps, with springs to keep hot anions from pairing. r²SCAN, in an earlier build of our DFT code, then aged each by keeping whichever of over 100 local disturbances lowered it, and r²SCAN+rVV10 relaxed it to zero stress. This record uses 2 of them.", "check_against_measurements": "This film and charge haven't been checked. In the method's main check, which it missed, singly charged ions' barriers in SiO₂ and As₂Se₃ were about a quarter too low. Six looser comparisons were from 56% too low to 31% too high, and four disputed or doubtful measurements were missed by factors of 2 to 9.", "known_errors": "Cells' barriers scatter by a median 21% of their mean. A missed chain leaves a barrier too high, and a missed site too low. Searched twice as hard from another seed, 11 barriers under 2.8 eV moved by a mean of 7% (37% at worst). Higher ones are usually too high: 11 moved by a mean of 12% (39% at worst), mostly downwards. The RPA, at r²SCAN's structures, differed from 113 full shells' barriers by a mean of 4%, and VASP's r²SCAN from 14 barriers by 1%. In cells four times as large, 9 barriers at charge +1 moved by a mean of 1.4%, and 3 other saddles weren't found again. Real films have rarer and deeper traps, and other defects, than a few small cells do.", "film_alone": {"atoms_in_a_cell": {"Al": 30, "Mg": 15, "O": 60}, "density_g_per_cm3": 3.11, "r²SCAN_permittivity_at_Γ_as_a_median_of_three_cells": {"static": 8.49, "optical": 2.79}, "gap_at_Γ_eV": {"r²SCAN": 4.29, "r²SCAN+rVV10": 4.22, "PBEsol": 3.54, "HSE06": 5.33, "DD-PBE0": 7.17}}, "definitions": "A cell's barrier is the highest top on the lowest chain of hops found that takes the guest from its lowest site to a site at least 10 Å away, and counts from the lowest site. The search, in r²SCAN, pulled the guest from the low sites in many directions, ran elastic bands between some of them, converged the saddles that mattered, and relaxed to both sides of each. The other methods were run only at the first site and r²SCAN's one or two highest tops, so they can miss their own highest. It's that atom's own barrier, with no field and no other defect. The charge is the whole cell's, and the barrier has no correction for its images. The film's strain energy is that of its atoms as they stand, with the guest taken away, over the untouched film. Its lasting change compares the last site with the first, each emptied and relaxed. Two of the film's atoms count as bonded up to 0.33 Å over their covalent radii's sum, unless both are Si, Ge, B or P and they share two or more N, O or C neighbours. A bond is listed as broken or made only if their distance also changes by over 0.5 Å, and a metal's contacts with metals, Si or Ge aren't listed.", "this_charge's_mean_energy_over_the_stablest_at_mid-gap_eV": {"r²SCAN": 0.0, "HSE06": 0.0}, "mean_barrier_eV": {"r²SCAN": 4.2, "r²SCAN+rVV10": 4.18, "PBEsol": 3.72, "HSE06": 4.18, "DD-PBE0": 4.31}, "methods_spread_percent_of_r²SCAN's": 14, "methods_agree_on_the_cells'_order": true, "rates": {"about": "log₁₀ of the rate a second of such a move, from each method's mean barrier, with an assumed prefactor of 10¹³ a second, no field, and the film and the charge unchanged. An error of 0.2 eV is 1.5 powers of ten at 400 °C.", "100 °C": {"r²SCAN": -43.7, "r²SCAN+rVV10": -43.5, "PBEsol": -37.2, "HSE06": -43.5, "DD-PBE0": -45.2, "r²SCAN's_slowest_and_fastest_cells": [-46.5, -40.9]}, "400 °C": {"r²SCAN": -18.4, "r²SCAN+rVV10": -18.3, "PBEsol": -14.9, "HSE06": -18.3, "DD-PBE0": -19.3, "r²SCAN's_slowest_and_fastest_cells": [-20.0, -16.9]}}, "by_cell": {"cell 1": {"search": "10 paths that a learned potential proposed, 433 pulls and 21 bands met 191 sites and 62 converged saddles, in 19,381 force calls, of which the last 4,860 gained little or nothing. It had gone on from a lower site that was found after it first ended.", "barrier_eV": {"r²SCAN": 3.99, "r²SCAN+rVV10": 3.96, "PBEsol": 3.42, "HSE06": 4.02, "DD-PBE0": 4.21}, "r²SCAN": {"lowest_site": {"film's_bonds_changed": {"broken": {"Al–O": 2, "Mg–O": 8}, "made": {"Al–O": 4, "Mg–O": 8}}, "neighbours_Å": "O 2.41, O 2.44, O 2.48, O 2.49", "guest's_Bader_charge_e": 1.42, "cell's_moment_μB": 0, "highest_filled_level": {"over_the_film's_valence_edge_eV": -0.62, "share_on_the_guest": 0.18}, "film's_strain_energy_eV": 3.5, "atoms_within_3.6_Å_of_the_guest_xyz": "O -1.07 -1.90 1.02; O -2.43 0.23 0.18; O 2.15 1.16 -0.42; O 0.88 -0.47 2.28; O -0.28 2.48 -1.25; O -0.72 -1.97 -1.91; O 0.75 2.39 1.38; Al 1.25 2.70 -0.37; Al 0.33 -2.28 2.10; Al -2.69 -1.41 0.72; O 1.02 -0.12 -3.05; Al 0.85 -1.86 -2.69; Mg -0.85 -3.27 -0.44; Mg -1.88 1.88 -2.16; O 3.11 -1.34 0.61; Al 0.42 0.81 3.42; O 0.81 -3.38 0.75; Mg 2.42 1.16 -2.40"}, "highest_top": {"distance_from_the_lowest_site_Å": 5.3, "film's_bonds_changed_since_then": {"broken": {"Al–O": 9, "Mg–O": 10}, "made": {"Al–O": 10, "Mg–O": 11}}, "neighbours_Å": "O 2.25, O 2.28, O 2.31, O 2.52", "guest's_Bader_charge_e": 1.32, "cell's_moment_μB": 0, "highest_filled_level": {"over_the_film's_valence_edge_eV": -0.05, "share_on_the_guest": 0.21}, "film's_strain_energy_eV": 6.48, "atoms_within_3.6_Å_of_the_guest_xyz": "O 1.32 -1.80 0.27; O 2.07 0.70 -0.67; O -2.24 0.53 -0.16; O 0.53 -0.84 -2.32; O -1.64 -1.02 2.09; Al 2.03 -1.43 -1.41; O 1.03 0.04 2.70; Al 1.48 2.26 -1.26; Al 1.91 -1.36 1.92; Al -2.06 2.20 0.46; O -0.01 2.22 -2.24; Al -2.98 -0.97 0.67; O -1.02 2.58 1.85; Al -0.60 -0.30 3.36; Mg -0.71 -3.08 1.41; Mg -2.80 0.34 -2.02"}, "hops": [{"top_eV": 3.53, "neighbours_at_the_top_Å": "O 2.17, O 2.39, O 2.48, O 2.63, Al 2.68, O 2.69, Mg 2.77", "next_site_eV": 1.16, "neighbours_there_Å": "O 2.31, O 2.31, O 2.37, Al 3.12", "guest_moves_Å": 4.2, "film's_largest_move_Å": 4.3, "lesser_sites_passed": 8}, {"top_eV": 3.99, "neighbours_at_the_top_Å": "O 2.25, O 2.28, O 2.31, O 2.52", "next_site_eV": 1.61, "neighbours_there_Å": "O 2.20, O 2.26, O 2.36, O 2.52", "guest_moves_Å": 5.3, "film's_largest_move_Å": 1.3, "lesser_sites_passed": 3}, {"top_eV": 2.51, "neighbours_at_the_top_Å": "O 2.25, O 2.39, O 2.41, O 2.63", "next_site_eV": 1.92, "neighbours_there_Å": "O 2.37, O 2.41, O 2.46, O 2.46, O 2.48, Mg 2.72", "guest_moves_Å": 2.8, "film's_largest_move_Å": 2.0, "lesser_sites_passed": 1}, {"top_eV": 3.99, "neighbours_at_the_top_Å": "O 2.19, O 2.21, O 2.31, O 2.55, Mg 2.70, Mg 2.94", "next_site_eV": 1.19, "neighbours_there_Å": "O 2.10, O 2.42, O 2.50, O 2.59, O 2.69, Mg 2.78, Mg 2.87", "guest_moves_Å": 3.6, "film's_largest_move_Å": 2.4, "lesser_sites_passed": 2}, {"top_eV": 3.53, "neighbours_at_the_top_Å": "O 2.16, O 2.24, O 2.34, O 2.35, O 2.63, O 2.68, Al 2.79", "next_site_eV": 2.45, "neighbours_there_Å": "O 2.21, O 2.25, O 2.33, O 2.55, O 2.60, O 2.68, Al 2.73", "guest_moves_Å": 3.2, "film's_largest_move_Å": 2.5, "lesser_sites_passed": 4}, {"top_eV": 3.85, "neighbours_at_the_top_Å": "O 2.19, O 2.34, O 2.34, O 2.54, O 2.65, Al 2.86", "next_site_eV": 1.73, "neighbours_there_Å": "O 2.30, O 2.35, O 2.42, O 2.58, O 2.72", "guest_moves_Å": 3.2, "film's_largest_move_Å": 0.9, "lesser_sites_passed": 1}], "film's_bonds_changed_at_the_end": {"broken": {"Al–O": 7, "Mg–O": 7}, "made": {"Al–O": 3, "Mg–O": 8}}, "lasting_change_in_the_film_eV": -0.86}}, "cell 2": {"search": "11 paths that a learned potential proposed, 456 pulls and 12 bands met 148 sites and 70 converged saddles, in 17,085 force calls, of which the last 4,723 gained little or nothing. It had gone on from a lower site that was found after it first ended.", "barrier_eV": {"r²SCAN": 4.41, "r²SCAN+rVV10": 4.4, "PBEsol": 4.02, "HSE06": 4.35, "DD-PBE0": 4.41}, "r²SCAN": {"lowest_site": {"film's_bonds_changed": {"broken": {"Al–O": 2, "Mg–O": 7}, "made": {"Al–O": 3, "Mg–O": 5}}, "neighbours_Å": "O 2.42, O 2.43, O 2.48, O 2.68", "guest's_Bader_charge_e": 1.39, "cell's_moment_μB": 0, "film's_strain_energy_eV": 2.04, "atoms_within_3.6_Å_of_the_guest_xyz": "O 2.18 -1.04 0.03; O 1.30 2.05 0.19; O 1.10 0.54 -2.16; O -0.26 -2.17 -1.54; O -1.53 0.46 -2.31; O -2.58 1.24 0.20; O 0.00 0.97 2.75; Al 2.14 1.77 -1.45; Al -1.63 -1.32 -2.42; O 0.48 -2.90 1.27; Al 2.01 -2.12 1.39; Mg 1.92 1.75 2.12; Mg 1.28 -1.57 -2.72; Al -2.69 1.47 -1.52; Mg -3.36 -0.64 0.45; Al 0.15 -3.44 -0.37; O -2.57 -1.08 2.16; O -2.96 -1.58 -1.23; Al -1.62 0.07 3.19; Al -0.09 0.84 -3.49"}, "highest_top": {"distance_from_the_lowest_site_Å": 10.5, "film's_bonds_changed_since_then": {"broken": {"Al–O": 4, "Mg–O": 5}, "made": {"Al–O": 4, "Mg–O": 10}}, "neighbours_Å": "O 2.09, O 2.32, O 2.48, O 2.54, O 2.54, Mg 2.79", "guest's_Bader_charge_e": 1.29, "cell's_moment_μB": 0, "highest_filled_level": {"over_the_film's_valence_edge_eV": -0.43, "share_on_the_guest": 0.19}, "film's_strain_energy_eV": 4.6, "atoms_within_3.6_Å_of_the_guest_xyz": "O -1.70 -0.94 -0.77; O 1.30 -0.65 -1.81; O 2.40 -0.08 0.63; O 0.03 -2.42 0.76; O 0.14 1.64 1.95; Mg -1.60 2.12 0.83; Al 2.01 1.40 1.66; O 0.34 2.04 -2.13; Al 2.81 0.08 -1.10; Al -1.38 -2.66 -0.61; Al -3.02 0.24 -0.84; Mg 2.15 -2.14 0.84; Al 0.73 0.53 -3.03; O -2.26 1.80 -1.33; O -0.86 0.04 -3.46; Al -0.31 0.83 3.47"}, "hops": [{"top_eV": 2.87, "neighbours_at_the_top_Å": "O 2.19, O 2.51, O 2.54, O 2.70, Mg 2.93", "next_site_eV": 2.27, "neighbours_there_Å": "O 2.28, O 2.32, O 2.37, O 2.60", "guest_moves_Å": 4.8, "film's_largest_move_Å": 2.1, "lesser_sites_passed": 6}, {"top_eV": 4.38, "neighbours_at_the_top_Å": "O 2.23, O 2.31, O 2.34, O 2.43, Mg 3.28", "next_site_eV": 1.85, "neighbours_there_Å": "O 2.19, O 2.34, O 2.49, O 2.59", "guest_moves_Å": 4.6, "film's_largest_move_Å": 3.3}, {"top_eV": 3.83, "neighbours_at_the_top_Å": "O 2.32, O 2.40, O 2.42, O 2.42, Mg 3.20", "next_site_eV": 1.94, "neighbours_there_Å": "O 2.32, O 2.46, O 2.51, O 2.51, O 2.56", "guest_moves_Å": 0.3, "film's_largest_move_Å": 2.4, "lesser_sites_passed": 3}, {"top_eV": 3.79, "neighbours_at_the_top_Å": "O 2.25, O 2.45, O 2.45, O 2.58, O 2.61, O 2.63, Al 2.81", "next_site_eV": 3.17, "neighbours_there_Å": "O 2.26, O 2.35, O 2.46, O 2.59, O 2.64, O 2.70, Al 2.80", "guest_moves_Å": 0.9, "film's_largest_move_Å": 2.4, "lesser_sites_passed": 1}, {"top_eV": 3.87, "neighbours_at_the_top_Å": "O 2.24, O 2.35, O 2.36, O 2.57, Mg 2.85", "next_site_eV": 3.59, "neighbours_there_Å": "O 2.19, O 2.35, O 2.42, O 2.56, O 2.67, Mg 2.87", "guest_moves_Å": 1.3, "film's_largest_move_Å": 1.3}, {"top_eV": 4.41, "neighbours_at_the_top_Å": "O 2.09, O 2.32, O 2.48, O 2.54, O 2.54, Mg 2.79", "next_site_eV": 3.76, "neighbours_there_Å": "O 2.16, O 2.22, O 2.41, O 2.54, O 2.71, Al 2.83, Mg 3.00", "guest_moves_Å": 2.3, "film's_largest_move_Å": 1.2}], "film's_bonds_changed_at_the_end": {"broken": {"Al–O": 4, "Mg–O": 5}, "made": {"Al–O": 4, "Mg–O": 9}}, "lasting_change_in_the_film_eV": 0.51}}}, "run_times": ["further relaxations at one charge, in r²SCAN at the searches' cutoff, in our DFT code, 2 runs (106 atoms): 41 to 57 s each on one H100.", "a stretch of the search for hops, in r²SCAN at the searches' cutoff, in our DFT code, 8 runs (106 atoms): 263 to 647 s each on one H100.", "searches for saddles and their ends with a learned potential, and not DFT, 8 runs (106 atoms): 181 to 665 s each on one shared H100.", "saddles from proposed paths, in r²SCAN at the searches' cutoff, in our DFT code, 4 runs (106 atoms): 72 to 110 s each on one H100.", "bands that could complete a lower chain, in r²SCAN at the searches' cutoff, in our DFT code, 3 runs (106 atoms): 20 to 48 s each on one H100.", "relaxations of the film with the guest taken out, in r²SCAN at the searches' cutoff, in our DFT code, 4 runs (105 atoms): 135 to 420 s each on 4 vCPUs (AMD EPYC 9755).", "single points in r²SCAN, with the search for lower states, in our DFT code, 10 runs (105 to 106 atoms): 44 to 328 s each on 8 vCPUs (AMD EPYC 9755).", "single points in r²SCAN, then r²SCAN+rVV10, then PBEsol, with the search for lower states, in our DFT code, 6 runs (106 atoms): 69 to 88 s each on 8 vCPUs (AMD EPYC 9755).", "single points in HSE06, then DD-PBE0, with the search for lower states, in our DFT code, 6 runs (106 atoms): 14 to 28 s each on one H100."]}